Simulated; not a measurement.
{"formula": "Cu2ZnGeS4", "space_group": "I-4", "property": "relaxed structure and ground state", "method": {"name": "BEEF-vdW", "program": "VASP 6.6.1", "in_general": "The crystal is relaxed with density functional theory in VASP, a plane-wave PAW code, using BEEF-vdW, a nonlocal van der Waals functional that was trained on molecules, solids and surfaces, with spin. DFT starts from a learned potential's guess (PET-MAD or PET-OMat) where that lies near the starting structure, and from the starting structure too where the guess goes far. A few collinear magnetic orders are tried wherever a moment survives, and the relaxation keeps the starting symmetry unless such an order lowers it. All this is at 0 K, for perfectly ordered crystals, without zero-point energy, spin–orbit coupling or a Hubbard U. VASP gives the energies, forces and stresses, and our own optimiser moves the atoms and the cell, with the stress corrected for the finite cutoff."}, "values": {"volume_Å3_per_atom": 19.54, "density_g_per_cm3": 4.18, "formation_energy_eV_per_atom": -0.464, "band_gap_eV": 0.53, "least_direct_gap_eV": 0.53, "magnetic_order": "none"}, "structure": {"cell": {"a": 5.406, "c": 10.699}, "sites": [["Cu", "2a", 0, 0, 0], ["Cu", "2c", 0, 0.5, 0.25], ["Zn", "2b", 0, 0, 0.5], ["Ge", "2d", 0, 0.5, 0.75], ["S", "8g", 0.242, 0.2516, 0.8729]], "relaxed_in": "BEEF-vdW", "starting_structure": "a calculated one from the Materials Cloud three-dimensional crystals database, as copied in the data set Massive Atomic Diversity", "before_relaxation": {"space_group": "I-4", "cell": {"a": 5.267, "c": 10.484}, "sites": [["Cu", "2a", 0, 0, 0], ["Cu", "2c", 0, 0.5, 0.25], ["Zn", "2b", 0, 0, 0.5], ["Ge", "2d", 0, 0.5, 0.75], ["S", "8g", 0.2442, 0.2461, 0.8736]]}}, "notes_on_the_results": {"notes": ["Relaxed Cu₂ZnGeS₄: space group I-4, 8 atoms in the primitive cell, 19.54 Å³ per atom, 4.18 g/cm³", "Neighbours: Cu1 has 4 S at 2.33 Å [CuS₄ tetrahedron]. Cu2 has 4 S at 2.35 Å [CuS₄ tetrahedron]. Zn has 4 S at 2.37 Å [ZnS₄ tetrahedron]. Ge has 4 S at 2.29 Å [GeS₄ tetrahedron]. S has 1 Ge at 2.29 Å, 2 Cu at 2.33 and 2.35 Å and 1 Zn at 2.37 Å. The shortest Cu–Cu distance is 3.80 Å, Cu–Zn 3.80 Å, Cu–Ge 3.80 Å and Zn–Ge 3.80 Å.", "Formation energy: −0.464 eV per atom, from fcc Cu (space group Fm-3m), hcp Zn (space group P6_3/mmc), Ge (space group Fd-3m) and orthorhombic S₈ (space group Fddd).", "Magnetism: no moments survive from a start with parallel spins.", "Band gap (BEEF-vdW): 0.53 eV, direct, at Γ."]}, "run_times": {"this_calculation": ["VASP, BEEF-vdW single point, 2 runs (8 atoms): 25 s (32 k-points, spin-polarised, light settings) and 52 s (128 k-points) on 16 vCPUs.", "The learned potential PET-OMat, finite-difference Hessian to precondition DFT's relaxation (8 atoms): 9 s on 4 vCPUs (AMD EPYC).", "VASP, BEEF-vdW relaxation (8 atoms, 75 k-points, 3 steps): 87 s on 16 vCPUs (Intel Xeon).", "VASP, BEEF-vdW single point with band energies (8 atoms, 128 k-points, bands at 129 k-points): 1.9 min on 16 vCPUs (AMD EPYC).", "Together these used 74 vCPU-minutes."]}}